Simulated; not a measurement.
{"formula": "Sb6O13", "space_group": "P2_1/m", "property": "relaxed structure and formation energy", "method": {"name": "r²SCAN", "program": "our DFT code", "known_error": "On oxides and halides in our tests, it missed measured formation enthalpies by 0.07 eV per atom and volumes by 1% on average. Its competing phases and elements may have used any of our builds. Put on one zero, their energies agreed within 0.13 meV per atom in nine of ten, but about one magnetic run in fifty ended in another state."}, "notes": ["A learned potential took the relaxation's first steps, and DFT finished it. No distortion of lower symmetry was looked for, except any that an order of spins or orbitals brings, so the crystal may be unstable against one.", "The values with spin–orbit coupling rest on a further run, with no atom moved. All the others leave it out. In our tests on six compounds, our DFT code and VASP differed by 0.01 eV per atom on average in the coupling's effect on the formation energy.", "The hull is built from a list of measured and predicted phases of these elements, in the same method. Most of those were relaxed by a learned potential and then loosely by DFT, which in a few left the potential's cell as it was.", "A label such as Sb1 counts that element's sites, in the structure's order.", "The formation energy is relative to rhombohedral Sb and O₂ molecules.", "The relaxed crystal is itself among the listed phases, one from the Materials Project.", "The gap in r²SCAN is typically 20 to 30% too narrow, by our tests."], "values": {"formation_energy_eV_per_atom": -1.412, "energy_above_hull_meV_per_atom": 56, "cohesive_energy_eV_per_atom": 4.16, "band_gap_eV": 2.13, "gap_is_direct": false, "least_direct_gap_eV": 2.2, "density_g_per_cm3": 5.69, "volume_Å3_per_atom": 14.43, "magnetic_order": "none", "formation_energy_with_spin_orbit_eV_per_atom": -1.398, "band_gap_with_spin_orbit_eV": 2.13, "least_direct_gap_with_spin_orbit_eV": 2.2, "dimensions_of_bonding": 3, "is_polar": false, "nearest_neighbours_Å": {"Sb–O": 1.9}, "neighbours": {"Sb1": "8 O at 2.31 to 2.56 Å", "Sb2, Sb3, Sb5 and Sb6": "6 O at 1.90 to 2.08 Å [SbO₆ octahedron, angles 80 to 100°]", "Sb4": "6 O (4 at 1.96 to 2.41 and 2 at 2.72 Å) [1 more O at 2.91 Å]", "O1": "3 Sb (2 at 2.02 and 1 at 2.17 Å)", "O2": "3 Sb (1 at 1.96 and 2 at 2.31 Å)", "O3, O4 and O6": "2 Sb at 1.90 to 1.96 Å (138 to 141° apart)", "O5": "4 Sb (1 at 2.03, 1 at 2.08 and 2 at 2.50 Å, the nearest two 129° apart)", "O7": "3 Sb (1 at 1.96, 1 at 1.99 and 1 at 2.41 Å, the nearest two 137° apart)", "O8": "3 Sb (1 at 1.99, 1 at 2.00 and 1 at 2.46 Å, the nearest two 132° apart)", "O9": "4 Sb (2 at 1.98 to 1.99 and 2 at 2.56 to 2.72 Å, the nearest two 133° apart)"}, "shortest_distances_of_other_pairs_Å": {"Sb–Sb": 3.43}, "lowest_mixture_of_other_formulas": [{"formula": "SbO2", "space_group": "C2/c", "share_of_atoms": 0.632, "formation_energy_eV_per_atom": -1.499, "structure_is_from": "the Materials Project"}, {"formula": "Sb2O5", "space_group": "C2/c", "share_of_atoms": 0.368, "formation_energy_eV_per_atom": -1.415}], "energy_above_that_mixture_meV_per_atom": 56}, "measured": ["Measured on Sb6O13 (Fd-3m): formation enthalpy -2805.8 kJ/mol (298 K).", "Measured on Sb6O13 (Fd-3m): formation enthalpy -2806.8 kJ/mol, or -1.5311 eV/atom (298 K)."], "structure": {"cell": {"a": 7.317, "b": 7.338, "c": 10.212, "beta": 91.02}, "sites": [["Sb", "2a", 0, 0, 0], ["Sb", "2b", 0.5, 0, 0], ["Sb", "2c", 0, 0, 0.5], ["Sb", "2e", 0.2362, 0.25, 0.2757], ["Sb", "2e", 0.247, 0.25, 0.7475], ["Sb", "2e", 0.7386, 0.25, 0.7467], ["O", "2e", 0.0224, 0.25, 0.4199], ["O", "2e", 0.0519, 0.25, 0.1334], ["O", "2e", 0.4931, 0.25, 0.6842], ["O", "2e", 0.5047, 0.25, 0.0685], ["O", "2e", 0.9909, 0.25, 0.8336], ["O", "4f", 0.1853, 0.0534, 0.6287], ["O", "4f", 0.1917, 0.5486, 0.3689], ["O", "4f", 0.2862, 0.0586, 0.8848], ["O", "4f", 0.3017, 0.55, 0.1265]], "relaxed_in": "r²SCAN", "before_relaxation": {"source": "a calculated one from the Materials Project", "space_group": "P2_1/m", "cell": {"a": 7.307, "b": 7.331, "c": 10.209, "beta": 90.99}, "sites": [["Sb", "2a", 0, 0, 0], ["Sb", "2b", 0.5, 0, 0], ["Sb", "2c", 0, 0, 0.5], ["Sb", "2e", 0.2353, 0.25, 0.2756], ["Sb", "2e", 0.248, 0.25, 0.7473], ["Sb", "2e", 0.7402, 0.25, 0.7476], ["O", "2e", 0.0212, 0.25, 0.4199], ["O", "2e", 0.0503, 0.25, 0.1329], ["O", "2e", 0.4948, 0.25, 0.6841], ["O", "2e", 0.5031, 0.25, 0.0692], ["O", "2e", 0.9925, 0.25, 0.8337], ["O", "4f", 0.1875, 0.0533, 0.6276], ["O", "4f", 0.1902, 0.5475, 0.3674], ["O", "4f", 0.2866, 0.0581, 0.8842], ["O", "4f", 0.2998, 0.5503, 0.1251]]}}, "notes_on_the_results": {"notes": ["Through its 6 to 8 O, each Sb shares edges with 2 to 10 Sb, and corners with 0 to 8 Sb.", "Another structure of this formula, one from the Materials Project in space group Imm2, lies 1 meV per atom below the crystal, which counts as a tie, and has nearly the same volume.", "No moments survive from a start with parallel spins.", "The band gap is indirect, from the zone-boundary point k = (0.5, 0, −0.5) to Γ. The least direct gap lies at Γ. Here k is in the reciprocal axes of the conventional cell."]}, "run_times": {"relaxation_and_ground_state": ["The learned potential PET-MAD, first guess at the structure, which DFT may not use (38 atoms): 16 s on 4 vCPUs (AMD EPYC).", "Our DFT code, r²SCAN single point, 2 runs (38 atoms): 14 s (3×3×3 k-mesh, spin-polarised) and 17 s (72 k-points) on 16 vCPUs (AMD EPYC).", "Our DFT code, r²SCAN single point (38 atoms, 12 k-points): 23 s on 4 vCPUs (Intel Xeon).", "Our DFT code, r²SCAN relaxation (38 atoms, 3×3×3 k-mesh, 7 steps): 14 s on 16 vCPUs (AMD EPYC).", "Our DFT code, r²SCAN single point with band energies, 2 runs (38 atoms, 24 k-points): 9 s (bands at 20 k-points) and 23 s (bands at 54 k-points) on 16 vCPUs (AMD EPYC).", "Our DFT code, r²SCAN+SOC single point with band energies (38 atoms, 12 k-points, bands at 13 k-points): 31 s on 16 vCPUs (AMD EPYC).", "Together these used 31 vCPU-minutes."]}}